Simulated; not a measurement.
{"formula": "AgZn2AlS4", "space_group": "I-42m", "property": "Bader charges", "method": {"name": "r²SCAN, with Bader's analysis of the density", "program": "our DFT code", "known_error": "In our tests on over 100 crystals, our DFT code's and VASP's mean charges of an element differed by 0.01 e in the median, and by about 0.3 e at most, in perchlorates, where our DFT code's match a calculation with all the electrons."}, "notes": ["A Bader charge is not an oxidation state: in a salt it's usually smaller, and in an alloy it also counts how the atoms share the space.", "Our own script averages the atoms' charges, and gives any maximum of the density on a bond between two like atoms of a non-metal or metalloid to those atoms.", "The remaining notes are on the crystal's structure and ground state.", "r²SCAN puts Cu's and Ag's filled d levels too high, so such a compound's gap is typically 0.6 to 1.1 eV too narrow, and can close."], "values": {"mean_charges_e": {"Ag": 0.41, "Zn": 0.98, "Al": 2.35, "S": -1.18}, "mean_basin_volumes_Å3": {"Ag": 21.4, "Zn": 13.2, "Al": 5.2, "S": 27.5}}, "structure": {"cell": {"a": 5.538, "c": 10.63}, "sites": [["Ag", "2a", 0, 0, 0], ["Zn", "4d", 0, 0.5, 0.25], ["Al", "2b", 0, 0, 0.5], ["S", "8i", 0.2292, 0.2292, 0.3711]], "relaxed_in": "r²SCAN", "starting_structure": "a calculated one from the Alexandria database"}, "ground_state": {"method": "r²SCAN", "program": "our DFT code", "energy_above_hull_meV_per_atom": 13, "magnetic_order": "none"}, "run_times": {"this_property": ["Our DFT code, r²SCAN single point with Bader charges (8 atoms, 245 k-points): 11 s on 4 vCPUs (AMD EPYC)."]}}